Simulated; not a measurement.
{"formula": "Ca6As3P", "space_group": "P2_1/c", "property": "band gap", "method": {"name": "HSE06, without phonons or spin–orbit coupling, but for the values that name the coupling", "program": "dft", "known_error": "In our tests on 150 semiconductors to which it gave 1 to 4 eV, HSE06 missed the measured gap by 0.3 eV on average, and was up to about 1 eV too narrow in ionic ones."}, "values": {"band_gap_eV": 1.73, "gap_type": "direct", "valence_top_at": "Γ", "conduction_bottom_at": "Γ", "least_direct_gap_eV": 1.73, "band_gap_with_spin_orbit_eV": 1.71}, "structure": {"cell": {"a": 7.226, "b": 7.651, "c": 12.611, "beta": 124.7}, "sites": [["Ca", "4e", 0.1183, 0.186, 0.4295], ["Ca", "4e", 0.2369, 0.6935, 0.4225], ["Ca", "4e", 0.4001, 0.078, 0.2528], ["As", "2a", 0, 0, 0], ["As", "4e", 0.2233, 0.0725, 0.7474], ["P", "2d", 0.5, 0, 0.5]], "relaxed_in": "r²SCAN+rVV10", "starting_structure": "a calculated one from the Alexandria database"}, "ground_state": {"method": "r²SCAN+rVV10", "program": "dft", "energy_above_hull_meV_per_atom": 55, "band_gap_eV": 1.53, "magnetic_order": "none"}, "notes_on_the_results": {"notes": ["The gap with spin–orbit coupling is HSE06's, less the 0.02 eV that the coupling takes from the gap in r²SCAN on this structure."]}, "run_times": {"this_property": ["HSE06 single point with band energies (20 atoms, 24 k-points, bands at 4 k-points): 28 s on 32 vCPUs (AMD EPYC).", "r²SCAN single point (20 atoms, 24 k-points): 15 s on 4 vCPUs (AMD EPYC).", "r²SCAN single point (20 atoms, 72 k-points): 12 s on 16 vCPUs (AMD EPYC).", "r²SCAN single point with band energies (20 atoms, 24 k-points, bands at 53 k-points): 16 s on 16 vCPUs (AMD EPYC).", "r²SCAN single point with band energies (20 atoms, 24 k-points, bands at 5 k-points): 16 s on 4 vCPUs (AMD EPYC).", "r²SCAN+SOC single point with band energies (20 atoms, 24 k-points, with a search for the band edges over many further k-points): 29 s on 16 vCPUs (AMD EPYC).", "Together these used 32 vCPU-minutes.", "Of these, the runs added for a study of the band edges with spin–orbit coupling (methods run: r²SCAN, r²SCAN+SOC) used 17 vCPU-minutes.", "A calculation may also rest on runs that weren't added for it."]}}